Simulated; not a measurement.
{"formula": "Sr2Ca6Ru", "space_group": "Fm-3m", "property": "Bader charges", "method": {"name": "r²SCAN, with Bader's analysis of the density", "program": "our DFT code", "known_error": "In our tests on over 100 crystals, our DFT code's and VASP's mean charges of an element differed by 0.01 e in the median, and by about 0.3 e at most, in perchlorates, where our DFT code's match a calculation with all the electrons."}, "notes": ["A Bader charge is not an oxidation state: in a salt it's usually smaller, and in an alloy it also counts how the atoms share the space.", "Our own script averages the atoms' charges, and gives any maximum of the density on a bond between two like atoms of a non-metal or metalloid to those atoms.", "Electrons between the atoms, as in an electride, count as an atom's unless the density has a maximum there.", "The remaining notes are on the crystal's structure and ground state.", "r²SCAN can give a metal moments that are too large, or that the real one lacks, and can choose the wrong order."], "caution": "The crystal's structure or ground state is in some doubt; see the notes after the results.", "structure": {"cell": {"a": 11.442}, "sites": [["Sr", "8c", 0.25, 0.25, 0.25], ["Ca", "24e", 0.2404, 0, 0], ["Ru", "4a", 0, 0, 0]], "relaxed_in": "r²SCAN", "starting_structure": "a calculated one from the Alexandria database"}, "values": {"mean_charges_e": {"Sr": 0.57, "Ca": 0.53, "Ru": -4.3}, "mean_basin_volumes_Å3": {"Sr": 41.1, "Ca": 35.4, "Ru": 80.1}}, "ground_state": {"method": "r²SCAN", "program": "our DFT code", "energy_above_hull_meV_per_atom": 42, "magnetic_order": "ferromagnetic", "kind_of_order_is_decided_in_this_method": false}, "notes_on_the_results": {"notes": ["The remaining notes are on the crystal's structure and ground state.", "The magnetic order is undecided, since a rougher run with opposed spins, which are slight within the atomic spheres, ended near or below parallel spins and wasn't followed up.", "The ground state leaves out spin–orbit coupling, which is strong on Ru, and can change or remove the moments, and with them the order and any gap."]}, "run_times": {"this_property": ["Our DFT code, r²SCAN single point with Bader charges, 2 runs (9 atoms, 6×6×6 k-mesh, spin-polarised): 77 s to 5.7 min each on 4 vCPUs (AMD EPYC)."]}}